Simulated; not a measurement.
{"series": "Knocking Si, kicked with any ligands of its own, off Si₀.₅Ge₀.₅(100)-(2×1), with one H on each dimer atom, along the normal, after a modification (added HCl)", "what_changes": "the coverage, and with it the site", "about": "These values are gathered from the members' own records, and the series may have further members that aren't given here. A pair of members is compared in the methods that have both. The methods disagree on it if two put it in opposite orders, each by more than any stated margin, and it's otherwise too close to tell if one is within that margin. Signs are counted likewise. A percentage is null where the mean size is within the margin. Agreement between methods doesn't show that they're right.", "quantities": [{"quantity": "the least kick that takes it off, in eV", "methods_and_checks": ["Molecular dynamics in r²SCAN in VASP, on few k-points, with each threshold found to within 3%. Where surfaces are compared, each has one site, chosen for its few bonds to the host, and beside a foreign atom if any is. It needn't be the easiest site. A group's atoms all get the same velocity, and the threshold for a recoil of just one of them could be quite different. A sample was searched again in other functionals. Three thresholds in r²SCAN were checked against electron-beam damage. A threshold's largest part is the energy to free an atom, which was checked by 24 elements' cohesive energies, without zero-point or spin–orbit terms. In r²SCAN those are a mean of 0.36 eV (6%) off, and the differences between elements 0.51 eV (25%), of which 94% have the right sign. The three thresholds meet the marks that were set beforehand, and those differences miss theirs, of 20%. Neither check has a surface of this sort, so it's unchecked."], "members": [{"member": "none: SiH from atom 52, with 3 bonds to Ge", "r²SCAN": 8.15}, {"member": "1 in the cell, or 0.8 per nm²: SiH₂ from atom 70, with 2 bonds to Si", "r²SCAN": 6.04}, {"member": "2 in the cell, or 1.6 per nm²: SiH₂ from atom 66, with 2 bonds to Ge and Si", "r²SCAN": 5.53}, {"member": "3 in the cell, or 2.4 per nm²: SiCl₃ from atom 60, with 1 bond to Ge", "r²SCAN": 3.83}, {"member": "4 in the cell, or 3.3 per nm²: SiCl₃ from atom 62, with 1 bond to Ge", "r²SCAN": 3.97}, {"member": "6 in the cell, or 4.9 per nm²: SiCl₃ from atom 68, with 1 bond to Ge", "r²SCAN": 3.82}]}, {"quantity": "the frozen removal energy, in eV", "methods_and_checks": ["In VASP, on few k-points. The energy to take the kicked atoms far away with every atom frozen, theirs and the slab's, as single points on the r²SCAN structure. The slab and the free atoms are each neutral, and each the lowest that a few starting spins led to. The other methods start from r²SCAN's electronic states, and only rVV10 has long-range dispersion. Nothing relaxes, so it's more than a desorption energy. It can't be measured."], "members": [{"member": "none: SiH from atom 52, with 3 bonds to Ge", "r²SCAN": 6.52, "r²SCAN+rVV10": 6.67, "PBEsol": 6.53, "RPBE": 5.66, "HSE06": 6.6}, {"member": "1 in the cell, or 0.8 per nm²: SiH₂ from atom 70, with 2 bonds to Si", "r²SCAN": 5.13, "r²SCAN+rVV10": 5.32, "PBEsol": 5.11, "RPBE": 4.41, "HSE06": 5.09}, {"member": "2 in the cell, or 1.6 per nm²: SiH₂ from atom 66, with 2 bonds to Ge and Si", "r²SCAN": 4.91, "r²SCAN+rVV10": 5.11, "PBEsol": 4.87, "RPBE": 4.13, "HSE06": 4.88}, {"member": "3 in the cell, or 2.4 per nm²: SiCl₃ from atom 60, with 1 bond to Ge", "r²SCAN": 2.75, "r²SCAN+rVV10": 3.04, "PBEsol": 2.8, "RPBE": 2.19, "HSE06": 2.69}, {"member": "4 in the cell, or 3.3 per nm²: SiCl₃ from atom 62, with 1 bond to Ge", "r²SCAN": 2.74, "r²SCAN+rVV10": 3.05, "PBEsol": 2.81, "RPBE": 2.13, "HSE06": 2.67}, {"member": "6 in the cell, or 4.9 per nm²: SiCl₃ from atom 68, with 1 bond to Ge", "r²SCAN": 2.74, "r²SCAN+rVV10": 3.07, "PBEsol": 2.79, "RPBE": 2.15, "HSE06": 2.67}], "agreement": {"margin": 0.1, "all methods": {"on_each_member's_sign": {"agree": 6, "disagree": 0}, "on_each_pair's_order": {"agree": 12, "disagree": 0, "too_close_to_tell": 3}}, "r²SCAN+rVV10 against r²SCAN": {"on_each_member's_sign": {"agree": 6, "disagree": 0}, "on_each_pair's_order": {"agree": 12, "disagree": 0, "too_close_to_tell": 3}, "mean_difference": 0.245, "mean_absolute_difference_as_percent_of_the_mean_size": 5.9, "mean_absolute_difference_in_changes_between_members_as_percent_of_their_mean_size": 4.8}, "PBEsol against r²SCAN": {"on_each_member's_sign": {"agree": 6, "disagree": 0}, "on_each_pair's_order": {"agree": 12, "disagree": 0, "too_close_to_tell": 3}, "mean_difference": 0.02, "mean_absolute_difference_as_percent_of_the_mean_size": 1.0, "mean_absolute_difference_in_changes_between_members_as_percent_of_their_mean_size": 2.8}, "RPBE against r²SCAN": {"on_each_member's_sign": {"agree": 6, "disagree": 0}, "on_each_pair's_order": {"agree": 12, "disagree": 0, "too_close_to_tell": 3}, "mean_difference": -0.687, "mean_absolute_difference_as_percent_of_the_mean_size": 16.6, "mean_absolute_difference_in_changes_between_members_as_percent_of_their_mean_size": 7.7}, "HSE06 against r²SCAN": {"on_each_member's_sign": {"agree": 6, "disagree": 0}, "on_each_pair's_order": {"agree": 12, "disagree": 0, "too_close_to_tell": 3}, "mean_difference": -0.0317, "mean_absolute_difference_as_percent_of_the_mean_size": 1.4, "mean_absolute_difference_in_changes_between_members_as_percent_of_their_mean_size": 3.2}}}]}